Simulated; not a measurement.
{"formula": "Li6CaBr8", "space_group": "Fm-3m", "property": "relaxed structure and formation energy", "method": {"name": "r²SCAN", "program": "dft", "known_error": "On oxides and halides in our tests, it missed measured formation enthalpies by 0.07 eV per atom and volumes by 1% on average. Its competing phases and elements may have used any of our builds. Put on one zero, their energies agreed within 0.13 meV per atom in nine of ten, but about one magnetic run in fifty ended in another state."}, "notes": ["A learned potential took the relaxation's first steps, and DFT finished it. No distortion of lower symmetry was looked for, except any that an order of spins or orbitals brings, so the crystal may be unstable against one.", "The hull is built from a list of measured and predicted phases of these elements, in the same method. Most of those were relaxed by a learned potential and then loosely by DFT, which in a few left the potential's cell as it was.", "A label such as Br1 counts that element's sites, in the structure's order.", "The formation energy is relative to bcc Li, fcc Ca and solid Br₂.", "Our list of phases has no other structure of this formula, so none was compared.", "The gap of a halide in r²SCAN is typically 25 to 35% too narrow, by our tests."], "values": {"formation_energy_eV_per_atom": -1.834, "energy_above_hull_meV_per_atom": 23, "cohesive_energy_eV_per_atom": 3.31, "band_gap_eV": 5.63, "gap_is_direct": true, "least_direct_gap_eV": 5.63, "density_g_per_cm3": 3.46, "volume_Å3_per_atom": 23.05, "magnetic_order": "none", "dimensions_of_bonding": 3, "is_polar": false, "nearest_neighbours_Å": {"Li–Br": 2.79, "Ca–Br": 2.83}, "neighbours": {"Li": "6 Br at 2.79 Å [LiBr₆ octahedron]", "Ca": "6 Br at 2.83 Å [CaBr₆ octahedron]", "Br1": "6 Li at 2.79 Å", "Br2": "4 Li at 2.79 Å and 1 Ca at 2.83 Å"}, "shortest_distances_of_other_pairs_Å": {"Li–Li": 3.94, "Li–Ca": 3.94}, "lowest_mixture_of_other_formulas": [{"formula": "LiBr", "space_group": "P6_3mc", "share_of_atoms": 0.8, "formation_energy_eV_per_atom": -1.743, "structure_is_from": "the Materials Project"}, {"formula": "CaBr2", "space_group": "R-3m", "share_of_atoms": 0.2, "formation_energy_eV_per_atom": -2.313, "structure_is_from": "Alexandria"}], "energy_above_that_mixture_meV_per_atom": 23}, "structure": {"cell": {"a": 11.141}, "sites": [["Li", "24d", 0, 0.25, 0.25], ["Ca", "4a", 0, 0, 0], ["Br", "8c", 0.25, 0.25, 0.25], ["Br", "24e", 0.2544, 0, 0]], "relaxed_in": "r²SCAN", "before_relaxation": {"source": "a calculated one from the Alexandria database", "space_group": "Fm-3m", "cell": {"a": 11.208}, "sites": [["Li", "24d", 0, 0.25, 0.25], ["Ca", "4a", 0, 0, 0], ["Br", "8c", 0.25, 0.25, 0.25], ["Br", "24e", 0.2542, 0, 0]]}}, "notes_on_the_results": {"notes": ["Through its 6 Br, Li shares edges with 8 Li and 2 Ca, and corners with 6 Li (Li–Br–Li 178 to 180°). Through its 6 Br, Ca shares edges with 12 Li.", "The LiBr in the mixture lies 7 meV per atom below its usual form, which is in space group Fm-3m (COD 9008664).", "The CaBr₂ in the mixture lies 8 meV per atom below a measured form, which is in space group Pnnm (COD 4031227).", "The relaxed crystal is itself among the listed phases, one built by analogy.", "No moments survive from a start with parallel spins.", "The band gap is direct, at Γ."]}, "run_times": {"relaxation_and_ground_state": ["The learned potential PET-MAD, first guess at the structure, which DFT may not use (15 atoms): 10 s on 4 vCPUs (AMD EPYC).", "r²SCAN single point, 2 runs (15 atoms): 10 s (3×3×3 k-mesh, spin-polarised) and 10 s (5×5×5 k-mesh) on 4 vCPUs (Intel Xeon).", "r²SCAN relaxation (15 atoms, 3×3×3 k-mesh, 5 steps): 12 s on 4 vCPUs (Intel Xeon).", "r²SCAN single point with band energies, 2 runs (15 atoms, 3×3×3 k-mesh): 6 s (bands at 2 k-points) and 12 s (bands at 20 k-points) on 4 vCPUs (Intel Xeon).", "Together these used 4.0 vCPU-minutes."]}}